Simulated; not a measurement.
{"formula": "La2ZrPt3Si4", "space_group": "P-4m2", "property": "orbital make-up of the electronic states", "method": {"name": "r²SCAN, with Löwdin's projections of the states", "program": "our DFT code", "known_error": "In our tests on 61 crystals, our DFT code and VASP agreed within 0.05 eV on a centre and 1 point on a share nine times in ten, but another choice of orbitals often changes a share by 10 to 60% of itself, and typically moves a centre by 0.1 eV, or by 0.3 for an early metal's d and 0.7 for a metal's p."}, "notes": ["Our DFT code projects the states on free atoms' orbitals, made orthogonal by Löwdin's method, and our own script averages over energy, so counts and shares are approximate.", "A shell's centre is the mean energy of the middle 80% of its filled states, over all its element's atoms, and its marks are the means around their 10% and 90% points. Its count includes its share of the bonds, so a formally empty shell has one too.", "Energies are from the Fermi level, and states are counted down to −12 eV, or −17 for La 5d, Zr 4d and Si 3p. A shell may have gaps between its marks, so its centre is a mean and needn't be a level. Weight in a distant band can pull a mark far out, and the centre too.", "Densities of states are of both spins, and are converged to about 5%, except beside narrow peaks and in dips. Those at the Fermi level are averaged over about 0.1 eV, so beside a steep edge they take in its tail.", "The rest of the states lies in shells that aren't named, such as most elements' outer s, or in no orbital, as between the atoms. Most metals' empty p shells aren't projected on, so their neighbours' counts and shares take in part of that weight.", "The d shell of La is wide enough to take in part of the neighbours' states, so its weight in the filled states and at the Fermi level can be too high.", "The f shell of La is empty in the free atom, so its count is mixed in from other states, and its weight in the filled states and at the Fermi level depends much on the projection.", "These states are calculated without spin–orbit coupling, which would split Pt 5d."], "values": {"filled_shells": {"La 5d": {"electrons_per_atom": 2.2, "centre_eV": -2.79, "lower_mark_eV": -7.8, "upper_mark_eV": -0.5}, "La 4f": {"electrons_per_atom": 0.2, "centre_eV": -1.81, "lower_mark_eV": -5.5, "upper_mark_eV": -0.2}, "Zr 4d": {"electrons_per_atom": 3.1, "centre_eV": -2.16, "lower_mark_eV": -6.2, "upper_mark_eV": -0.3}, "Pt 5d": {"electrons_per_atom": 8.9, "centre_eV": -4.11, "lower_mark_eV": -6.1, "upper_mark_eV": -2.0}, "Si 3p": {"electrons_per_atom": 2.9, "centre_eV": -3.33, "lower_mark_eV": -7.0, "upper_mark_eV": -0.7}}, "states_at_the_fermi_level_per_eV_per_atom": 0.37, "mean_states_per_eV_per_atom_in_ranges_from_the_fermi_level": {"−1.5 to 0 eV": 0.58, "−0.3 to 0 eV": 0.48, "0 to 0.3 eV": 0.28, "0 to 1.5 eV": 0.4}, "shares_at_the_fermi_level_percent": {"Si 3p": 27, "La 5d": 22, "Zr 4d": 20, "Pt 5d": 17, "La 4f": 4, "the rest": 10}, "states_at_the_fermi_level_per_eV_per_atom_of_its_element": {"La 5d": 0.41, "La 4f": 0.068, "Zr 4d": 0.76, "Pt 5d": 0.21, "Si 3p": 0.26}}, "structure": {"cell": {"a": 4.277, "c": 10.554}, "sites": [["La", "2g", 0, 0.5, 0.265], ["Zr", "1a", 0, 0, 0], ["Pt", "1b", 0.5, 0.5, 0], ["Pt", "2g", 0, 0.5, 0.6119], ["Si", "1c", 0.5, 0.5, 0.5], ["Si", "1d", 0, 0, 0.5], ["Si", "2g", 0, 0.5, 0.8485]], "relaxed_in": "r²SCAN", "starting_structure": "a calculated one from the Alexandria database"}, "ground_state": {"method": "r²SCAN", "program": "our DFT code", "energy_above_hull_meV_per_atom": 62, "magnetic_order": "none"}, "notes_on_the_results": {"notes": ["Within 1.5 eV of the Fermi level the density of states, per eV and atom and averaged over about 0.1 eV, is highest (0.78) at +0.75 eV. It stays above half of that from +0.63 to +1.33 eV. Within 1.5 eV of the Fermi level it is lowest (0.16) at +0.40 eV."]}, "run_times": {"this_property": ["Our DFT code, r²SCAN single point with density of states (10 atoms, 256 k-points, 1,575-point k-mesh for the density of states): 17 s on 16 vCPUs (AMD EPYC)."]}}